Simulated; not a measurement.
{"formula": "Ba13Sn8Si6As22", "space_group": "I-42m", "property": "point defect", "of": {"defect": "Ba on Sn's site"}, "method": {"name": "HSE06 supercell at one k-point, with the atoms held where r²SCAN+rVV10 left them after a search in PBEsol, and corrected for its size", "program": "VASP 6.6.1, with our DFT code for the band gap and the permittivities, and pydefect 0.10.1 for the correction"}, "notes": ["Charges from +2 to −2 were calculated, in a supercell of 49 atoms whose images lie 12.3 Å apart. There, at one mean-value k-point, away from Γ, VASP relaxed 17 defect structures with PBEsol, and then, with r²SCAN+rVV10, the best at each charge that the defect held. A relaxation stops, often at its first step in the second functional, once it is predicted to gain under 4 meV more in the first or 8 meV in the second, and that gain is counted. One that runs out of steps may have up to 50 meV left. The size correction (after Kumagai and Oba) uses a static permittivity taken as 20 to 23 by axis. In our DFT code's perturbation theory with r²SCAN a polar vibration is too near zero in frequency to fix the permittivity, and that vibration is taken as real and very soft.", "An electron that might trap itself beside it wasn't sought. Only the nearest neighbours are listed, so longer bonds may be left out."], "caution": "The crystal's structure or ground state is in some doubt; see the notes after the results.", "structure": {"cell": {"a": 14.488, "c": 13.624}, "sites": [["Ba", "2a", 0, 0, 0], ["Ba", "8i", 0.1675, 0.1675, 0.326], ["Ba", "16j", 0.1255, 0.367, 0.5844], ["Sn", "16j", 0.0497, 0.2279, 0.8334], ["Si", "4d", 0, 0.5, 0.25], ["Si", "8i", 0.0846, 0.0846, 0.5994], ["As", "4e", 0, 0, 0.2844], ["As", "8g", 0.1868, 0, 0.5], ["As", "8i", 0.1695, 0.1695, 0.9738], ["As", "8i", 0.1791, 0.1791, 0.6981], ["As", "16j", 0.0922, 0.3982, 0.3444]], "relaxed_in": "r²SCAN+rVV10", "starting_structure": "a measured one from the Crystallography Open Database"}, "values": {"host_band_gap_eV": 1.18, "stable_charges": [0], "transition_levels": []}, "ground_state": {"method": "r²SCAN+rVV10", "program": "our DFT code", "energy_above_hull_meV_per_atom": 0, "magnetic_order": "none"}, "notes_on_the_results": {"notes": ["VASP then ran HSE06 on two of the defect's structures and on the perfect cell, with the atoms held. Those are the states that were stable in r²SCAN or might become so, and the hybrid hasn't tested any other charge. The valence-band top is the perfect cell's highest level, moved by r²SCAN's step from its k-point to the true top, and the gap of 1.2 eV is HSE06's by our DFT code. These values leave out spin–orbit coupling, which narrows the ground state's gap by 0.02 eV.", "The defect is neutral at every Fermi level, with no level found in the gap. No positive state was found to be stable in the gap (though the crossing (+2/0) lies only 0.13 eV inside the valence band). No negative state was found to be stable in the gap.", "Counting from the valence-band top, the study from r²SCAN+rVV10's energies, in the same gap, has no level in the gap.", "At a charge of 0, it has 5 As at 3.15 to 3.55 Å, 1 Ba at 3.69 Å, 1 Sn at 3.76 Å and 1 Si at 3.83 Å, where Sn had 3 As at 2.72 Å, 1 Ba at 3.57 Å, 1 Sn at 3.65 Å and 1 Si at 3.84 Å, and lies 0.7 Å off the site.", "The remaining notes are on the crystal's structure and ground state.", "At its size, the gap in r²SCAN+rVV10 is typically 20 to 40% too narrow, by our tests, and can be under half the real one."], "on_the_method": {"known_error": "This sort of defect wasn't checked systematically, but donors' levels deeper than 0.1 eV were 0.3 eV from measured ones on average, and anion vacancies' 0.5 eV."}}, "run_times": {"this_property": ["Our DFT code, r²SCAN single point (49 atoms, 2×2×2 k-mesh): 42 s on 4 vCPUs (AMD EPYC).", "Our DFT code, r²SCAN single point (49 atoms, 3×3×3 k-mesh): 23 s on 16 vCPUs (AMD EPYC).", "Our DFT code, r²SCAN single point with band energies, 4 runs (49 atoms): from 41 s (3×3×3 k-mesh, bands at 4 k-points) to 87 s (2×2×2 k-mesh, bands at 30 k-points) on 16 vCPUs, summing to 4.3 min.", "Our DFT code, HSE06 single point with band energies (49 atoms, 4 k-points, bands at 1 k-point): 15 min on 32 vCPUs (Intel Xeon).", "Our DFT code, r²SCAN DFPT Γ-point phonons, permittivity and Born charges with their ground state (49 atoms, 3×3×3 k-mesh, further k-points of its own for the field's response): 40 min on 16 vCPUs (Intel Xeon).", "Our DFT code, r²SCAN DFPT Γ-point phonons with their ground state (49 atoms, 4×4×4 k-mesh): 44 min on 16 vCPUs (Intel Xeon).", "pydefect, finite-size charge corrections, 15 runs: 1 to 3 s each on 4 vCPUs (AMD EPYC), summing to 30 s.", "Its runs, timed or not, include those on the perfect crystal, and the semilocal search for the defect's structures."]}}